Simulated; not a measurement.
{"defect": "a vacancy of O", "place": "4.5 Å into the orthorhombic HfO₂ from interface 2, orthorhombic HfO₂(100) over amorphous SiO₂", "stack": "orthorhombic HfO₂(100) on amorphous SiO₂", "series": ["the O vacancy in a stack of orthorhombic HfO₂(100) on amorphous SiO₂, by its depth at interface 2, orthorhombic HfO₂(100) over amorphous SiO₂"], "model": "The clean cell has 261 atoms and is 11.3 × 11.3 Å in the plane. It repeats 13 Å of orthorhombic HfO₂ and 13 Å of amorphous SiO₂, with no vacuum. The periodic stack has 13 Å of orthorhombic HfO₂(100), at its own lattice, and 13 Å of amorphous SiO₂, with two abrupt interfaces and no hydrogen. The crystal's longest axis is normal to the interfaces, so it is polarised along them, and not across them. The glass was melted and quenched between the crystal's faces, with springs to keep the crystal whole, on the learned potential NEP89, and then annealed on the learned potential PET-MAD, while a restraint kept the layers from polarising along the normal. This one was chosen from 8 that r²SCAN relaxed, by their energies, gaps, built-in fields and odd coordinations. r²SCAN aged it by keeping whichever of 210 local disturbances lowered it, and relaxed its atoms and its period. It is one model of many possible local structures.", "method": "Plane-wave PAW DFT in our DFT code, with waves that fade out about a cutoff of 510 eV and end at 561, the one k-point (¼, ¼, ¼) and 0.01 eV of Gaussian smearing. The meta-GGA r²SCAN and the screened hybrid HSE06 each relaxed all the atoms, at a fixed lattice. The learned potential PET-MAD, which knows no charge, relaxed 34 starts near this site and proposed 2 forms. Rough neutral single points, and then the relaxed states' orbitals, suggested which charges could be stable with the Fermi level between about -0.2 and 6.3 eV on HSE06's scale below. No charge past ±4 was tried, nor past ±2 in a cell that differs from the clean one only by an O atom or an added H. r²SCAN relaxed the likeliest forms, and some that were built by rule, with the charge +2, +1, 0, −1 or −2. In each charge that it held, it also relaxed any new form among the lowest two that another learned potential found from those forms and 32 or more distortions. That search had two rounds, whose starts and forms are counted together, repeats included. The second had more and other distortions, and handed up to twice as many forms to r²SCAN. HSE06 relaxed the lowest of them and further starts, with the charge +2, +1, 0, −1 or −2. Each charge's lowest state was then solved again, in every functional, with a free spin and a search for lower electronic states. A charge counts only if it stays at the defect. Its periodic images are removed by this study's own solution of Komsa and Pasquarello's model, with a Gaussian charge and a fitted dipole between layers of calculated permittivity, lined up at the far atoms. As a check, HSE06 relaxed each state again in a cell of twice the area, without that search. A layer's band edges are calculated apart, in the same functional on a k-mesh, and lined up by the potential at its inner atoms. They are the bulk material's, and lack a thin layer's confinement, though a monolayer's are those of the lone sheet. A crystal's have r²SCAN's shift from spin–orbit coupling, which nothing else has, and a glass's lie in the tails of its bands. No energy has vibrations or temperature.", "known_errors": "Against 10 measured levels of dangling bonds at Si and SiC under SiO₂, HSE06 was 0.58 eV off on average (28% of the gap). That failed our check, as it did no better between like cases than predicting no change. On Si its +1/0 levels were on average 0.31 eV too low (28%), and its 0/−1 levels 0.13 eV too high (12%). On SiC those of a C adatom over a second-layer C, which may not be the measured centre, were 2.01 eV too high (62%). Against 46 measured levels of main-group defects in bulk crystals, placed in the middle of such stacks' channels, HSE06 gave a value for 43, and was 0.13 eV off on average (7% of the gap). That missed our marks, but beat predicting no change between like cases. Against 24 measured levels of transition metals placed likewise, HSE06 was 0.18 eV off on average (13% of the gap). That passed our check. Against 9 measured levels in insulators, which are less surely assigned, HSE06 gave a value for 7, and was 0.54 eV off on average (8% of the insulator's calculated gap), mostly too low. That missed our marks, but beat predicting no change between like cases. Against 36 measured valence offsets at insulators, HSE06 was 0.73 eV off on average (36% of their size), mostly too low. That missed our marks, but beat predicting no change between like cases. HSE06's isotropic hyperfine couplings were a median of 22% from 9 measured ones. That missed our marks, but beat predicting no change between like cases. This stack's HSE06 barrier for holes from orthorhombic HfO₂ into amorphous SiO₂, as a mean over its interfaces, is 0.52 eV (52%) under the median of 2 laboratories' measurements. A 4×4 k-mesh moved r²SCAN's formation energies of seven defects by up to 0.03 eV (about 1%) in a stack on Si that is 12 Å wide, and a Si vacancy's by 0.18 eV (about 5%) in one of 11 Å. The search for forms had one round unless the method says two, and it can miss a lower one, above all in a glass. After one round, a harder search put some charge over 0.1 eV lower in r²SCAN in 18 of 70 random defects, by 0.55 eV on average (19% of those formation energies) and up to 1.3. After two, a third round did so in 8 of 50 others, by 0.47 eV on average (23% of those formation energies) and up to 1.0. A state with fewer than two unpaired electrons had our DFT code's light search for lower electronic states, and its standard one lowered none of 180 such states. In 139 defects, VASP's r²SCAN levels on the same structures differed by 0.02 eV on average (0.8% of the first layer's HSE06 gap).", "conventions": "Edges, levels and orbitals count from each functional's own valence edge of orthorhombic HfO₂, where that layer comes nearest to the defect. A formation energy has the Fermi level there, and exchanges atoms with O₂ molecules. Atoms keep their numbers in the clean stack. The near atoms' places count from the defect's centre, with z across the layers. Each is at its periodic image nearest that, so a bond may cross the cell's edge. An IAO charge is an atom's charge in our DFT code's intrinsic atomic orbitals. A distortion includes any shift of whole layers against each other, which so small a cell can exaggerate.", "the_site_in_the_clean_stack_in_HSE06": {"atoms": [{"atom": "O87", "bonds_angstrom": ["Hf 2.019", "Hf 2.140", "Hf 2.168"], "bond_angles_degrees": [103.6, 126.8, 129.1], "iao_charge": -0.79}], "distances_between_its_neighbours_angstrom": [3.39, 3.74, 3.76]}, "band_edges_eV": {"HSE06": {"orthorhombic HfO₂": {"valence": 0.0, "conduction": 6.03}, "amorphous SiO₂": {"valence": -0.4, "conduction": 7.07}}, "HISS": {"orthorhombic HfO₂": {"valence": 0.0, "conduction": 6.91}, "amorphous SiO₂": {"valence": -0.43, "conduction": 8.11}}, "TASK": {"orthorhombic HfO₂": {"valence": 0.0, "conduction": 5.81}, "amorphous SiO₂": {"valence": -0.38, "conduction": 8.12}}, "r²SCAN": {"orthorhombic HfO₂": {"valence": 0.0, "conduction": 4.89}, "amorphous SiO₂": {"valence": -0.32, "conduction": 6.04}}, "G₀W₀ from HSE06, in the bulk crystal, on HSE06's scale, with no like correction to the defect's levels": {"known_error": "G₀W₀'s edges aren't shown to be better than the hybrids'. It has no vertex terms or vibrations, its gap of Si is 1.41 eV, or 26% over the 1.12 measured at room temperature, and a start from r²SCAN made seven crystals' gaps 6 to 15% narrower.", "orthorhombic HfO₂": {"valence": -0.82, "conduction": 6.08}}}, "lowest held charges as the Fermi level rises through the gap of orthorhombic HfO₂": {"HSE06": ["+2", "+1", "0", "−2"], "HISS": ["+2", "+1", "0", "−1", "−2"], "TASK": ["+2", "+1", "0", "−2"], "r²SCAN": ["+2", "+1", "0", "−1", "−2"]}, "charge_transition_levels": [{"charges": "+2/+1", "eV": {"HSE06": 3.54, "HISS": 4.15, "TASK": 3.1, "r²SCAN": 2.75}, "against orthorhombic HfO₂": {"in the gap": ["HSE06", "HISS", "TASK", "r²SCAN"]}, "in_HSE06": {"both_charges_can_be_the_lowest": true, "mass_weighted_distortion_angstrom_root_u": 4.4, "from the edges of orthorhombic HfO₂, eV": {"over_valence": 3.54, "under_conduction": 2.49}, "from the edges of amorphous SiO₂, eV": {"over_valence": 3.95, "under_conduction": 3.53}, "at the fixed atoms of charge +2": {"vertical_level_eV": 4.88, "relaxation_energy_eV": 1.34}, "at the fixed atoms of charge +1": {"vertical_level_eV": 2.26, "relaxation_energy_eV": 1.29}, "eV in a cell of twice the area": 3.51}}, {"charges": "+1/0", "eV": {"HSE06": 4.04, "HISS": 4.7, "TASK": 3.7, "r²SCAN": 3.3}, "against orthorhombic HfO₂": {"in the gap": ["HSE06", "HISS", "TASK", "r²SCAN"]}, "in_HSE06": {"both_charges_can_be_the_lowest": true, "mass_weighted_distortion_angstrom_root_u": 3.6, "from the edges of orthorhombic HfO₂, eV": {"over_valence": 4.04, "under_conduction": 1.99}, "from the edges of amorphous SiO₂, eV": {"over_valence": 4.44, "under_conduction": 3.03}, "at the fixed atoms of charge +1": {"vertical_level_eV": 5.03, "relaxation_energy_eV": 0.99}, "at the fixed atoms of charge 0": {"vertical_level_eV": 3.0, "relaxation_energy_eV": 1.04}, "eV in a cell of twice the area": 4.02}}, {"charges": "0/−1", "eV": {"HSE06": 5.34, "HISS": 6.11, "TASK": 4.97, "r²SCAN": 4.47}, "against orthorhombic HfO₂": {"in the gap": ["HSE06", "HISS", "TASK", "r²SCAN"]}, "in_HSE06": {"both_charges_can_be_the_lowest": false, "mass_weighted_distortion_angstrom_root_u": 3.0, "from the edges of orthorhombic HfO₂, eV": {"over_valence": 5.34, "under_conduction": 0.69}, "from the edges of amorphous SiO₂, eV": {"over_valence": 5.74, "under_conduction": 1.73}, "at the fixed atoms of charge 0": {"vertical_level_eV": 6.15, "relaxation_energy_eV": 0.81}, "at the fixed atoms of charge −1": {"vertical_level_eV": 4.42, "relaxation_energy_eV": 0.92}, "eV in a cell of twice the area": 5.34}}, {"charges": "0/−2", "eV": {"HSE06": 5.33, "HISS": 6.12, "TASK": 4.95, "r²SCAN": 4.5}, "against orthorhombic HfO₂": {"in the gap": ["HSE06", "HISS", "TASK", "r²SCAN"]}, "in_HSE06": {"both_charges_can_be_the_lowest": true, "mass_weighted_distortion_angstrom_root_u": 6.2, "from the edges of orthorhombic HfO₂, eV": {"over_valence": 5.33, "under_conduction": 0.7}, "from the edges of amorphous SiO₂, eV": {"over_valence": 5.74, "under_conduction": 1.74}, "eV in a cell of twice the area": 5.33}}, {"charges": "−1/−2", "eV": {"HSE06": 5.33, "HISS": 6.13, "TASK": 4.93, "r²SCAN": 4.52}, "against orthorhombic HfO₂": {"in the gap": ["HSE06", "HISS", "TASK", "r²SCAN"]}, "in_HSE06": {"both_charges_can_be_the_lowest": false, "mass_weighted_distortion_angstrom_root_u": 3.6, "from the edges of orthorhombic HfO₂, eV": {"over_valence": 5.33, "under_conduction": 0.7}, "from the edges of amorphous SiO₂, eV": {"over_valence": 5.73, "under_conduction": 1.74}, "at the fixed atoms of charge −1": {"vertical_level_eV": 6.13, "relaxation_energy_eV": 0.8}, "at the fixed atoms of charge −2": {"vertical_level_eV": 4.45, "relaxation_energy_eV": 0.88}, "eV in a cell of twice the area": 5.32}}], "U = E(q+1) + E(q−1) − 2E(q), in eV, by q": {"+1": {"HSE06": 0.5, "HISS": 0.56, "TASK": 0.6, "r²SCAN": 0.54}, "0": {"HSE06": 1.3, "HISS": 1.4, "TASK": 1.27, "r²SCAN": 1.17}, "−1": {"HSE06": -0.01, "HISS": 0.02, "TASK": -0.04, "r²SCAN": 0.05}}, "charge_states": [{"charge": "+2", "formation_energy_eV": {"HSE06": -0.95, "HISS": -1.8, "r²SCAN": 0.89}, "in_HSE06": {"net_spin_moment_mu_B": 0, "atoms": [{"atom": "Hf13", "bonds_angstrom": {"O91": 2.012, "O112": 2.015, "O72": 2.055, "O122": 2.106, "O110": 2.108, "O64": 2.291}, "iao_charge": 1.53, "iao_charge_in_the_clean_stack": 1.55}, {"atom": "Hf19", "bonds_angstrom": {"O114": 1.964, "O76": 2.078, "O93": 2.082, "O52": 2.108, "O68": 2.125, "O109": 2.153}, "iao_charge": 1.53, "iao_charge_in_the_clean_stack": 1.54}, {"atom": "Hf24", "bonds_angstrom": {"O63": 1.973, "O56": 2.01, "O60": 2.064, "O68": 2.072, "O71": 2.2, "O75": 2.24}, "iao_charge": 1.52, "iao_charge_in_the_clean_stack": 1.56}], "distances_across_the_defect_angstrom": {"Hf19–Hf24": 3.78, "Hf13–Hf19": 4.12, "Hf13–Hf24": 4.15}, "largest_move_of_a_host_atom_angstrom": {"within 5 Å": 0.36, "beyond": 0.17}, "localised_orbitals": [{"eV": 4.7, "spin": "both", "filling": 0.0, "share_on_the_near_atoms": 0.84, "largest_shares": {"Hf13": 0.18, "Hf19": 0.16, "O68": 0.1, "O122": 0.08}}], "included_correction_for_periodic_images_eV": 0.05, "near_atoms_angstrom": {"O68": [-1.52, 1.37, 0.69], "Hf13": [1.26, -1.61, -0.93], "Hf19": [-0.04, 2.28, -0.53], "Hf24": [-1.3, -0.21, 2.02], "O122": [0.69, -0.18, -2.36], "O60": [-0.9, -2.04, 1.15], "O64": [2.51, -0.65, 0.73], "O56": [0.61, -0.17, 2.66], "O52": [1.17, 2.28, 1.19], "O109": [-1.43, 1.49, -1.97], "O91": [-0.5, -2.48, -1.41], "O75": [-3.0, -0.67, 0.63], "O93": [1.82, 2.13, -1.45], "O113": [-2.52, -0.83, -1.96], "Hf20": [-2.27, -2.38, -0.46], "Hf28": [2.34, 0.93, 2.18], "O72": [1.54, -3.02, 0.54], "O110": [3.04, -0.95, -1.83], "O76": [-0.78, 3.85, 0.62], "O71": [-1.55, 1.41, 3.5], "O114": [-0.25, 3.72, -1.84], "O112": [1.86, -3.16, -2.07], "O63": [-2.74, -0.86, 3.2]}}, "change of HSE06's formation energy in a cell of twice the area, eV": 0.05}, {"charge": "+1", "formation_energy_eV": {"HSE06": 2.59, "HISS": 2.34, "r²SCAN": 3.64}, "in_HSE06": {"net_spin_moment_mu_B": 1, "atoms": [{"atom": "Hf13", "bonds_angstrom": {"O91": 2.028, "O72": 2.083, "O110": 2.11, "O122": 2.125, "O112": 2.13, "O64": 2.328}, "iao_charge": 1.4, "iao_charge_in_the_clean_stack": 1.55}, {"atom": "Hf19", "bonds_angstrom": {"O114": 1.997, "O93": 2.095, "O52": 2.105, "O76": 2.13, "O68": 2.152, "O109": 2.17}, "iao_charge": 1.41, "iao_charge_in_the_clean_stack": 1.54}, {"atom": "Hf24", "bonds_angstrom": {"O63": 2.007, "O56": 2.017, "O60": 2.088, "O68": 2.094, "O75": 2.226, "O71": 2.243}, "iao_charge": 1.44, "iao_charge_in_the_clean_stack": 1.56}], "distances_across_the_defect_angstrom": {"Hf19–Hf24": 3.59, "Hf13–Hf19": 3.89, "Hf13–Hf24": 3.93}, "largest_move_of_a_host_atom_angstrom": {"within 5 Å": 0.16, "beyond": 0.08}, "hirshfeld_spins": {"Hf13": 0.28, "Hf19": 0.22, "Hf24": 0.16}, "hyperfine_couplings_MHz": [{"atom": "Hf13", "isotope": "Hf-177", "isotropic": 207.6, "principal_values": [192.9, 195.2, 234.6]}, {"atom": "Hf19", "isotope": "Hf-177", "isotropic": 83.1, "principal_values": [72.6, 73.8, 102.9]}, {"atom": "Hf24", "isotope": "Hf-177", "isotropic": 32.0, "principal_values": [25.4, 26.7, 43.9]}, {"atom": "O60", "isotope": "O-17", "isotropic": -13.2, "principal_values": [-21.9, -8.9, -8.8]}], "localised_orbitals": [{"eV": 2.69, "spin": "up", "filling": 1.0, "share_on_the_near_atoms": 0.89, "largest_shares": {"Hf13": 0.24, "Hf19": 0.17, "Hf24": 0.11, "O68": 0.07}}, {"eV": 4.8, "spin": "down", "filling": 0.0, "share_on_the_near_atoms": 0.86, "largest_shares": {"Hf13": 0.2, "Hf19": 0.16, "Hf24": 0.13, "O68": 0.06}}, {"eV": 5.75, "spin": "up", "filling": 0.0, "share_on_the_near_atoms": 0.61, "largest_shares": {"Hf13": 0.18, "Hf24": 0.09, "Hf19": 0.07, "O60": 0.04}}], "included_correction_for_periodic_images_eV": 0.01, "near_atoms_angstrom": {"Hf13": [1.19, -1.48, -0.87], "Hf19": [-0.04, 2.18, -0.48], "Hf24": [-1.25, -0.19, 1.92], "O68": [-1.67, 1.5, 0.75], "O60": [-1.02, -2.15, 1.25], "O122": [0.74, -0.29, -2.57], "O56": [0.62, -0.21, 2.67], "O64": [2.6, -0.66, 0.79], "O109": [-1.43, 1.44, -1.98], "O52": [1.18, 2.29, 1.23], "O91": [-0.5, -2.48, -1.38], "O75": [-2.97, -0.66, 0.59], "O93": [1.82, 2.07, -1.43], "Hf20": [-2.26, -2.39, -0.47], "O113": [-2.53, -0.85, -1.99], "Hf28": [2.35, 0.92, 2.18], "O72": [1.53, -2.96, 0.56], "O110": [3.02, -0.94, -1.76], "O76": [-0.75, 3.85, 0.63], "O71": [-1.51, 1.41, 3.48], "O114": [-0.25, 3.66, -1.82], "O112": [1.8, -3.15, -2.04], "O63": [-2.69, -0.84, 3.16]}}, "change of HSE06's formation energy in a cell of twice the area, eV": 0.02}, {"charge": "0", "formation_energy_eV": {"HSE06": 6.63, "HISS": 7.05, "r²SCAN": 6.93}, "in_HSE06": {"net_spin_moment_mu_B": 0, "atoms": [{"atom": "Hf13", "bonds_angstrom": {"O91": 2.043, "O72": 2.105, "O122": 2.13, "O110": 2.134, "O112": 2.279, "O64": 2.374}, "iao_charge": 1.3, "iao_charge_in_the_clean_stack": 1.55}, {"atom": "Hf19", "bonds_angstrom": {"O114": 2.039, "O52": 2.1, "O93": 2.102, "O68": 2.159, "O76": 2.187, "O109": 2.214}, "iao_charge": 1.32, "iao_charge_in_the_clean_stack": 1.54}, {"atom": "Hf24", "bonds_angstrom": {"O56": 2.018, "O63": 2.079, "O60": 2.102, "O68": 2.106, "O75": 2.241, "O71": 2.317}, "iao_charge": 1.34, "iao_charge_in_the_clean_stack": 1.56}], "distances_across_the_defect_angstrom": {"Hf19–Hf24": 3.42, "Hf13–Hf24": 3.69, "Hf13–Hf19": 3.7}, "largest_move_of_a_host_atom_angstrom": {"within 5 Å": 0.07, "beyond": 0.03}, "localised_orbitals": [{"eV": 3.34, "spin": "both", "filling": 1.0, "share_on_the_near_atoms": 0.89, "largest_shares": {"Hf13": 0.25, "Hf19": 0.18, "Hf24": 0.16, "O68": 0.05}}, {"eV": 5.87, "spin": "both", "filling": 0.0, "share_on_the_near_atoms": 0.65, "largest_shares": {"Hf13": 0.14, "Hf24": 0.09, "Hf19": 0.07, "Hf20": 0.06}}, {"eV": 6.23, "spin": "both", "filling": 0.0, "share_on_the_near_atoms": 0.4, "largest_shares": {"Hf13": 0.17, "Hf24": 0.04, "Hf19": 0.03}}], "included_correction_for_periodic_images_eV": 0.0, "near_atoms_angstrom": {"Hf13": [1.1, -1.4, -0.81], "Hf19": [-0.04, 2.1, -0.45], "Hf24": [-1.18, -0.18, 1.82], "O68": [-1.74, 1.55, 0.75], "O122": [0.74, -0.32, -2.62], "O60": [-1.08, -2.21, 1.28], "O56": [0.63, -0.23, 2.7], "O64": [2.65, -0.66, 0.83], "O52": [1.18, 2.3, 1.25], "O109": [-1.46, 1.44, -2.02], "O91": [-0.5, -2.52, -1.4], "O93": [1.83, 2.05, -1.42], "O75": [-2.98, -0.67, 0.58], "Hf28": [2.34, 0.91, 2.17], "Hf20": [-2.25, -2.39, -0.47], "O72": [1.52, -2.93, 0.57], "O113": [-2.54, -0.86, -2.01], "O110": [2.98, -0.93, -1.72], "O76": [-0.74, 3.85, 0.65], "O71": [-1.5, 1.42, 3.46], "O114": [-0.27, 3.61, -1.8], "O112": [1.77, -3.19, -2.05], "O63": [-2.66, -0.83, 3.13]}}, "change of HSE06's formation energy in a cell of twice the area, eV": 0.0}, {"charge": "−1", "formation_energy_eV": {"HSE06": 11.97, "HISS": 13.15, "r²SCAN": 11.4}, "in_HSE06": {"net_spin_moment_mu_B": 1, "atoms": [{"atom": "Hf13", "bonds_angstrom": {"O91": 2.09, "O122": 2.119, "O72": 2.135, "O110": 2.201, "O112": 2.344, "O64": 2.481}, "iao_charge": 1.19, "iao_charge_in_the_clean_stack": 1.55}, {"atom": "Hf19", "bonds_angstrom": {"O114": 2.059, "O52": 2.106, "O93": 2.115, "O68": 2.155, "O76": 2.204, "O109": 2.224}, "iao_charge": 1.3, "iao_charge_in_the_clean_stack": 1.54}, {"atom": "Hf24", "bonds_angstrom": {"O56": 2.036, "O60": 2.099, "O68": 2.106, "O63": 2.116, "O75": 2.234, "O71": 2.427}, "iao_charge": 1.26, "iao_charge_in_the_clean_stack": 1.56}], "distances_across_the_defect_angstrom": {"Hf19–Hf24": 3.39, "Hf13–Hf24": 3.53, "Hf13–Hf19": 3.61}, "largest_move_of_a_host_atom_angstrom": {"within 5 Å": 0.15, "beyond": 0.05}, "hirshfeld_spins": {"Hf13": 0.27, "Hf20": 0.14, "Hf19": 0.12, "Hf24": 0.1}, "hyperfine_couplings_MHz": [{"atom": "Hf19", "isotope": "Hf-177", "isotropic": 65.2, "principal_values": [60.1, 60.7, 74.9]}, {"atom": "Hf13", "isotope": "Hf-177", "isotropic": -30.2, "principal_values": [-42.7, -31.9, -16.1]}, {"atom": "Hf24", "isotope": "Hf-177", "isotropic": -29.4, "principal_values": [-33.5, -30.4, -24.3]}, {"atom": "O60", "isotope": "O-17", "isotropic": -4.9, "principal_values": [-11.4, -1.7, -1.6]}], "localised_orbitals": [{"eV": 3.08, "spin": "up", "filling": 1.0, "share_on_the_near_atoms": 0.89, "largest_shares": {"Hf13": 0.25, "Hf24": 0.17, "Hf19": 0.16, "O68": 0.04}}, {"eV": 3.44, "spin": "down", "filling": 1.0, "share_on_the_near_atoms": 0.89, "largest_shares": {"Hf13": 0.26, "Hf24": 0.19, "Hf19": 0.16, "O68": 0.05}}, {"eV": 4.75, "spin": "up", "filling": 1.0, "share_on_the_near_atoms": 0.85, "largest_shares": {"Hf13": 0.23, "Hf24": 0.1, "Hf20": 0.1, "Hf19": 0.09}}, {"eV": 5.89, "spin": "down", "filling": 0.0, "share_on_the_near_atoms": 0.72, "largest_shares": {"Hf13": 0.14, "Hf24": 0.11, "Hf20": 0.08, "Hf19": 0.07}}, {"eV": 6.18, "spin": "up", "filling": 0.0, "share_on_the_near_atoms": 0.37, "largest_shares": {"Hf13": 0.13, "Hf24": 0.07, "Hf37": 0.03, "O56": 0.03}}, {"eV": 6.33, "spin": "down", "filling": 0.0, "share_on_the_near_atoms": 0.37, "largest_shares": {"Hf13": 0.12, "Hf24": 0.06, "Hf19": 0.05, "Hf41": 0.04}}], "included_correction_for_periodic_images_eV": 0.01, "near_atoms_angstrom": {"Hf13": [1.01, -1.36, -0.8], "Hf24": [-1.18, -0.24, 1.74], "Hf19": [-0.02, 2.08, -0.45], "O68": [-1.73, 1.53, 0.74], "O122": [0.71, -0.32, -2.62], "O56": [0.62, -0.27, 2.69], "O109": [-1.45, 1.43, -2.03], "O60": [-1.15, -2.3, 1.34], "O52": [1.19, 2.34, 1.25], "O64": [2.72, -0.69, 0.87], "O91": [-0.5, -2.64, -1.47], "O75": [-3.05, -0.66, 0.6], "O93": [1.82, 2.16, -1.49], "Hf28": [2.31, 0.89, 2.14], "Hf20": [-2.22, -2.37, -0.47], "O72": [1.49, -2.91, 0.58], "O113": [-2.55, -0.86, -2.03], "O110": [2.96, -0.91, -1.72], "O76": [-0.74, 3.84, 0.66], "O71": [-1.5, 1.43, 3.47], "O114": [-0.3, 3.6, -1.81], "O63": [-2.65, -0.83, 3.14], "O112": [1.79, -3.2, -2.03]}}, "change of HSE06's formation energy in a cell of twice the area, eV": 0.0}, {"charge": "−2", "formation_energy_eV": {"HSE06": 17.3, "HISS": 19.29, "r²SCAN": 15.92}, "in_HSE06": {"net_spin_moment_mu_B": 0, "atoms": [{"atom": "Hf13", "bonds_angstrom": {"O91": 2.088, "O122": 2.11, "O72": 2.141, "O110": 2.269, "O112": 2.378, "O64": 2.582, "Hf24": 3.318}, "iao_charge": 1.15, "iao_charge_in_the_clean_stack": 1.55}, {"atom": "Hf19", "bonds_angstrom": {"O114": 2.072, "O52": 2.094, "O93": 2.119, "O68": 2.139, "O76": 2.192, "O109": 2.283}, "iao_charge": 1.3, "iao_charge_in_the_clean_stack": 1.54}, {"atom": "Hf24", "bonds_angstrom": {"O56": 2.077, "O60": 2.08, "O68": 2.102, "O75": 2.224, "O63": 2.224, "O71": 2.643, "Hf13": 3.318}, "iao_charge": 1.09, "iao_charge_in_the_clean_stack": 1.56}], "distances_across_the_defect_angstrom": {"Hf19–Hf24": 3.29, "Hf13–Hf24": 3.32, "Hf13–Hf19": 3.59}, "largest_move_of_a_host_atom_angstrom": {"within 5 Å": 0.26, "beyond": 0.07}, "localised_orbitals": [{"eV": 3.16, "spin": "both", "filling": 1.0, "share_on_the_near_atoms": 0.88, "largest_shares": {"Hf13": 0.25, "Hf24": 0.21, "Hf19": 0.15}}, {"eV": 4.74, "spin": "both", "filling": 1.0, "share_on_the_near_atoms": 0.85, "largest_shares": {"Hf13": 0.17, "Hf24": 0.17, "Hf20": 0.11, "Hf19": 0.07}}, {"eV": 6.22, "spin": "both", "filling": 0.0, "share_on_the_near_atoms": 0.73, "largest_shares": {"Hf13": 0.27, "Hf24": 0.16, "Hf19": 0.07, "O60": 0.05}}], "included_correction_for_periodic_images_eV": 0.05, "near_atoms_angstrom": {"Hf13": [0.93, -1.36, -0.78], "Hf24": [-1.13, -0.28, 1.58], "Hf19": [-0.01, 2.08, -0.41], "O68": [-1.74, 1.54, 0.72], "O122": [0.69, -0.32, -2.6], "O56": [0.58, -0.31, 2.75], "O109": [-1.46, 1.44, -2.06], "O60": [-1.16, -2.34, 1.34], "O52": [1.23, 2.42, 1.24], "O64": [2.78, -0.72, 0.9], "O91": [-0.52, -2.69, -1.5], "Hf28": [2.19, 0.84, 2.08], "O93": [1.82, 2.16, -1.48], "O75": [-3.09, -0.66, 0.6], "Hf20": [-2.22, -2.35, -0.48], "O72": [1.48, -2.91, 0.6], "O113": [-2.57, -0.86, -2.06], "O110": [2.94, -0.9, -1.72], "O76": [-0.75, 3.85, 0.66], "O114": [-0.29, 3.6, -1.8], "O71": [-1.52, 1.49, 3.51], "O63": [-2.62, -0.81, 3.14], "O112": [1.78, -3.2, -2.02]}}, "change of HSE06's formation energy in a cell of twice the area, eV": -0.01, "higher_forms_without_the_electronic_search": {"HSE06": [{"eV_higher": 0.14, "net_spin_moment_mu_B": 0, "new_bonds_angstrom": {"Hf19–O122": 2.48}, "broken_bonds_angstrom": {"Hf19–O76": 3.08}}], "r²SCAN": [{"eV_higher": 0.14, "net_spin_moment_mu_B": 0, "new_bonds_angstrom": {"Hf19–O122": 2.48}, "broken_bonds_angstrom": {"Hf19–O76": 3.09}}]}}], "to_add_to_HSE06's_formation_energies_eV": {"with O from orthorhombic HfO₂ that is in equilibrium with the element Hf": -5.42}, "agreement_of_the_functionals": {"formation_energies_of_one_sign": "4 of 5"}, "run_times": ["r²SCAN relaxation in our DFT code, 9 runs (260 to 261 atoms): 95 to 1,541 s each on 16 vCPUs (AMD EPYC, Intel Xeon, Intel Xeon 6975P-C).", "search of the defect's forms with the learned potential PET-MAD, 2 runs (260 atoms): 183 to 260 s each on 16 vCPUs (AMD EPYC).", "r²SCAN single point with a search for lower states in our DFT code, 6 runs (260 to 261 atoms): 261 to 1,017 s each on 16 vCPUs (AMD EPYC, Intel Xeon).", "r²SCAN rough single points on the proposed forms in our DFT code (260 atoms): 124 s on 16 vCPUs (Intel Xeon Platinum 8488C).", "relaxations with a learned potential, and not DFT, 10 runs (260 atoms): 5 to 15 s each on one shared H100.", "HSE06 relaxation in our DFT code, 7 runs (260 to 261 atoms): 347 to 1,819 s each on 32 vCPUs (AMD EPYC, AMD EPYC 9755).", "HSE06 single point with a search for lower states in our DFT code (261 atoms): 63 s on one H200.", "HSE06 single point with a search for lower states in our DFT code, 13 runs (260 atoms): 1,337 to 8,473 s each on 32 vCPUs (AMD EPYC, Intel Xeon).", "HISS single point with a search for lower states in our DFT code, 5 runs (260 atoms): 1,329 to 4,282 s each on 32 vCPUs (AMD EPYC, Intel Xeon).", "HISS single point with a search for lower states in our DFT code (261 atoms): 75 s on one H200.", "TASK single point with a search for lower states in our DFT code, 6 runs (260 to 261 atoms): 414 to 1,712 s each on 16 vCPUs (AMD EPYC, AMD EPYC 9755, Intel Xeon 6975P-C).", "HSE06 relaxation in our DFT code (522 atoms): 42 s on one H200.", "HSE06 relaxation in our DFT code, 5 runs (521 atoms): 59 to 128 s each on one H100."]}